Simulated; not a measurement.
{"formula": "HfMnFeAl", "space_group": "F-43m", "property": "relaxed structure and formation energy", "method": {"name": "r²SCAN", "program": "dft", "known_error": "On magnetic metals in our tests, it missed measured formation enthalpies by 0.08 eV per atom and volumes by 2% on average. Its competing phases and elements may have used any of our builds. Put on one zero, their energies agreed within 0.13 meV per atom in nine of ten, but about one magnetic run in fifty ended in another state."}, "notes": ["A learned potential took the relaxation's first steps, and DFT finished it. No distortion of lower symmetry was looked for, except any that an order of spins or orbitals brings, so the crystal may be unstable against one.", "The values with spin–orbit coupling rest on a further run, with no atom moved and the spins started along c. All the others leave it out.", "The hull is built from a list of measured and predicted phases of these elements, in the same method. Most of those were relaxed by a learned potential and then loosely by DFT, which in a few left the potential's cell as it was.", "In our tests the cohesive energies of 22 transition metals missed by 0.4 eV per atom on average, and a compound carries its elements' errors in proportion.", "The states at the Fermi level are averaged over about 0.1 eV.", "Our list of phases has no other structure of this formula, so none was compared.", "r²SCAN puts the magnetic metals Cr, Fe and Co too low in energy beside many of their compounds, so one that has been made can seem unstable, most of all where that element is among its competing phases. In our tests, the formation energies of CoSb, Co₂P, Zr₂Co, HfCo₂, FeGe, FeSi and Cr₃Si lay about 0.1 to 0.2 eV per atom above measured ones, but those of Pt's alloys with Cr or Fe (CrPt₃, FePt, FePt₃ and Fe₃Pt) lay about as far below.", "r²SCAN can give a metal moments that are too large, or that the real one lacks, and can choose the wrong order."], "caution": "Some of these results are doubtful; see the notes after them.", "values": {"formation_energy_eV_per_atom": -0.226, "energy_above_hull_meV_per_atom": 100, "cohesive_energy_eV_per_atom": 4.69, "band_gap_eV": 0.0, "states_at_fermi_level_per_eV_per_atom": 0.29, "unenhanced_sommerfeld_coefficient_mJ_per_K2_per_mol_of_atoms": 0.69, "density_g_per_cm3": 8.81, "volume_Å3_per_atom": 14.89, "magnetic_order": "ferrimagnetic", "kind_of_order_is_decided_in_this_method": true, "net_moment_μB_per_formula_unit": 4.03, "formation_energy_with_spin_orbit_eV_per_atom": -0.229, "band_gap_with_spin_orbit_eV": 0.0, "states_at_fermi_level_with_spin_orbit_per_eV_per_atom": 0.31, "dimensions_of_bonding": 3, "is_polar": false, "nearest_neighbours_Å": {"Hf–Fe": 2.68, "Hf–Mn": 2.68, "Mn–Al": 2.68}, "neighbours": {"Hf": "4 Fe at 2.68 Å, 4 Mn at 2.68 Å and 6 Al at 3.10 Å", "Mn": "4 Hf at 2.68 Å, 4 Al at 2.68 Å and 6 Fe at 3.10 Å", "Fe": "4 Hf at 2.68 Å, 4 Al at 2.68 Å and 6 Mn at 3.10 Å", "Al": "4 Mn at 2.68 Å, 4 Fe at 2.68 Å and 6 Hf at 3.10 Å"}, "lowest_mixture_of_other_formulas": [{"formula": "HfFe2", "space_group": "Fd-3m", "share_of_atoms": 0.375, "formation_energy_eV_per_atom": -0.256, "structure_is_from": "the Materials Project"}, {"formula": "Hf2MnAl3", "space_group": "P6_3/mmc", "share_of_atoms": 0.375, "formation_energy_eV_per_atom": -0.489, "structure_is_from": "Alexandria"}, {"formula": "Mn3Al", "space_group": "I4/mmm", "share_of_atoms": 0.25, "formation_energy_eV_per_atom": -0.186, "structure_is_from": "our own calculations"}], "energy_above_that_mixture_meV_per_atom": 100}, "structure": {"cell": {"a": 6.2}, "sites": [["Hf", "4a", 0, 0, 0], ["Mn", "4c", 0.25, 0.25, 0.25], ["Fe", "4d", 0.75, 0.75, 0.75], ["Al", "4b", 0.5, 0.5, 0.5]], "relaxed_in": "r²SCAN", "before_relaxation": {"source": "a calculated one from the Open Quantum Materials Database", "space_group": "F-43m", "cell": {"a": 6.054}, "sites": [["Hf", "4a", 0, 0, 0], ["Mn", "4c", 0.25, 0.25, 0.25], ["Fe", "4d", 0.75, 0.75, 0.75], ["Al", "4b", 0.5, 0.5, 0.5]]}}, "notes_on_the_results": {"notes": ["The formation energy is relative to hcp Hf, antiferromagnetic δ-Mn (lower in r²SCAN than its usual form), ferromagnetic bcc Fe and fcc Al.", "In its magnetic order, a distortion shifts atoms by up to 0.01 Å, which is averaged out in the structure that is given.", "Its electrons could fill whole bands, but these overlap the next by at least 1.36 eV."]}, "run_times": {"relaxation_and_ground_state": ["The learned potential PET-OMat, first guess at the structure, which DFT may not use (4 atoms): 8 s on 4 vCPUs (AMD EPYC).", "r²SCAN single point, 5 runs (4 atoms, spin-polarised): from 15 s (6×6×6 k-mesh) to 23 s (864 k-points, light settings) on 4 vCPUs (Intel Xeon), summing to 93 s.", "r²SCAN relaxation (4 atoms, 9×9×9 k-mesh, spin-polarised, 6 steps): 23 s on 4 vCPUs (Intel Xeon).", "r²SCAN relaxation, 4 runs (spin-polarised): from 11 s (4 atoms, 15×15×15 k-mesh, 5 steps) to 22 s (16 atoms, 144 k-points, 7 steps) on 16 vCPUs (AMD EPYC), summing to 58 s.", "r²SCAN single point, 13 runs (spin-polarised): from 11 s (4 atoms, 9×9×9 k-mesh, light settings) to 90 s (8 atoms, 720 k-points) on 4 vCPUs (Intel Xeon), summing to 7.8 min.", "r²SCAN single point, 3 runs (16 atoms, spin-polarised): from 14 s (500 k-points) to 35 s (384 k-points) on 16 vCPUs (AMD EPYC), summing to 65 s.", "r²SCAN single point with band energies, 3 runs (16 atoms, 500 k-points, spin-polarised): from 34 s (bands at 11 k-points) to 60 s (bands at 44 k-points) on 16 vCPUs (Intel Xeon), summing to 2.1 min.", "r²SCAN single point with density of states (16 atoms, 5×5×5 k-mesh, 10×10×10 k-mesh for the density of states, spin-polarised): 16 s on 16 vCPUs (AMD EPYC).", "r²SCAN+SOC single point with density of states (16 atoms, 5×5×5 k-mesh, 10×10×10 k-mesh for the density of states): 2.1 min on 16 vCPUs (Intel Xeon).", "Together these used 2.4 vCPU-hours."]}}